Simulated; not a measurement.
{"formula": "Hf2Co4Ga3", "space_group": "C2/m", "property": "relaxed structure and formation energy", "method": {"name": "r²SCAN", "program": "dft", "known_error": "On magnetic metals in our tests, it missed measured formation enthalpies by 0.08 eV per atom and volumes by 2% on average. Its competing phases and elements may have used any of our builds. Put on one zero, their energies agreed within 0.13 meV per atom in nine of ten, but about one magnetic run in fifty ended in another state."}, "notes": ["A learned potential took the relaxation's first steps, and DFT finished it. No distortion of lower symmetry was looked for, except any that an order of spins or orbitals brings, so the crystal may be unstable against one.", "The values with spin–orbit coupling rest on a further run, with no atom moved and the spins started along c. All the others leave it out.", "The hull is built from a list of measured and predicted phases of these elements, in the same method. Most of those were relaxed by a learned potential and then loosely by DFT, which in a few left the potential's cell as it was.", "In our tests the cohesive energies of 22 transition metals missed by 0.4 eV per atom on average, and a compound carries its elements' errors in proportion.", "The states at the Fermi level are averaged over about 0.1 eV.", "A label such as Co1 counts that element's sites, in the structure's order.", "The formation energy is relative to hcp Hf, ferromagnetic fcc Co (lower in r²SCAN than its usual form) and α-Ga.", "Our list of phases has no other structure of this formula, so none was compared.", "r²SCAN puts the magnetic metals Cr, Fe and Co too low in energy beside many of their compounds, so one that has been made can seem unstable, most of all where that element is among its competing phases. In our tests, the formation energies of CoSb, Co₂P, Zr₂Co, HfCo₂, FeGe, FeSi and Cr₃Si lay about 0.1 to 0.2 eV per atom above measured ones, but those of Pt's alloys with Cr or Fe (CrPt₃, FePt, FePt₃ and Fe₃Pt) lay about as far below.", "r²SCAN can give a metal moments that are too large, or that the real one lacks, and can choose the wrong order."], "caution": "Some of these results are doubtful; see the notes after them.", "values": {"formation_energy_eV_per_atom": -0.364, "energy_above_hull_meV_per_atom": 68, "cohesive_energy_eV_per_atom": 4.82, "band_gap_eV": 0.0, "states_at_fermi_level_per_eV_per_atom": 0.32, "unenhanced_sommerfeld_coefficient_mJ_per_K2_per_mol_of_atoms": 0.75, "density_g_per_cm3": 10.56, "volume_Å3_per_atom": 14.01, "magnetic_order": "antiferromagnetic", "kind_of_order_is_decided_in_this_method": false, "net_moment_μB_per_formula_unit": 0.0, "formation_energy_with_spin_orbit_eV_per_atom": -0.365, "band_gap_with_spin_orbit_eV": 0.0, "states_at_fermi_level_with_spin_orbit_per_eV_per_atom": 0.32, "dimensions_of_bonding": 3, "is_polar": false, "nearest_neighbours_Å": {"Co–Ga": 2.4, "Hf–Co": 2.56}, "neighbours": {"Hf": "7 Co (1 at 2.56 and 6 at 2.66 Å) and 7 Ga (3 at 2.90, 1 at 2.99 and 3 at 3.04 Å)", "Co1": "5 Ga (1 at 2.49, 3 at 2.55 and 1 at 2.67 Å), 1 Co at 2.63 Å and 3 Hf at 2.66 Å", "Co2": "4 Ga (1 at 2.40, 1 at 2.62 and 2 at 2.63 Å), 4 Hf (1 at 2.56 and 3 at 2.66 Å) and 3 Co (2 at 2.98 and 1 at 2.99 Å)", "Ga1": "8 Co (2 at 2.62, 4 at 2.63 and 2 at 2.67 Å) and 6 Hf at 3.04 Å", "Ga2": "5 Co (1 at 2.40, 1 at 2.49 and 3 at 2.55 Å), 2 Ga at 2.58 Å and 4 Hf (3 at 2.90 and 1 at 2.99 Å)"}, "lowest_mixture_of_other_formulas": [{"formula": "Co2HfGa", "space_group": "Fm-3m", "share_of_atoms": 0.741, "formation_energy_eV_per_atom": -0.457, "structure_is_from": "the Materials Project"}, {"formula": "HfCoGa2", "space_group": "I4mm", "share_of_atoms": 0.148, "formation_energy_eV_per_atom": -0.478, "structure_is_from": "the Materials Project"}, {"formula": "CoGa2", "space_group": "P4/mmm", "share_of_atoms": 0.111, "formation_energy_eV_per_atom": -0.204, "structure_is_by_analogy": true}], "energy_above_that_mixture_meV_per_atom": 68}, "structure": {"cell": {"a": 7.471, "b": 4.323, "c": 7.862, "beta": 96.63}, "sites": [["Hf", "4i", 0.3605, 0, 0.2225], ["Co", "4i", 0.0418, 0, 0.3423], ["Co", "4i", 0.3202, 0, 0.8948], ["Ga", "2a", 0, 0, 0], ["Ga", "4i", 0.2833, 0, 0.588]], "relaxed_in": "r²SCAN", "before_relaxation": {"source": "a calculated one from the Alexandria database", "space_group": "C2/m", "cell": {"a": 7.438, "b": 4.348, "c": 7.978, "beta": 99.22}, "sites": [["Hf", "4i", 0.3686, 0, 0.2233], ["Co", "4i", 0.0495, 0, 0.3237], ["Co", "4i", 0.3157, 0, 0.8968], ["Ga", "2a", 0, 0, 0], ["Ga", "4i", 0.2658, 0, 0.5892]]}}, "notes_on_the_results": {"notes": ["The magnetic order is undecided, since the lowest states are too close to rank with confidence."]}, "run_times": {"relaxation_and_ground_state": ["The learned potential PET-OMat, first guess at the structure, which DFT may not use (9 atoms): 13 s on 4 vCPUs (AMD EPYC).", "r²SCAN single point, 9 runs (9 atoms): from 15 s (256 k-points, light settings) to 55 s (256 k-points, spin-polarised, light settings) on 4 vCPUs (Intel Xeon), summing to 5.2 min.", "r²SCAN single point, 26 runs (spin-polarised): from 10 s (18 atoms, 128 k-points, light settings) to 62 s (18 atoms, 392 k-points) on 16 vCPUs, summing to 9.3 min.", "r²SCAN relaxation, 3 runs (spin-polarised): from 25 s (18 atoms, 168 k-points, 6 steps) to 46 s (18 atoms, 160 k-points, 8 steps) on 16 vCPUs (AMD EPYC), summing to 1.8 min.", "r²SCAN single point, 2 runs (spin-polarised, light settings): 87 s (9 atoms, 256 k-points) and 3.0 min (18 atoms, 128 k-points) on 16 vCPUs.", "r²SCAN single point, with its SCF unconverged (9 atoms, 256 k-points, spin-polarised, light settings): 14 min on 4 vCPUs (Intel Xeon).", "r²SCAN single point with band energies (18 atoms, 392 k-points, bands at 274 k-points, spin-polarised): 80 s on 16 vCPUs (AMD EPYC).", "r²SCAN single point with density of states (18 atoms, 98 k-points, 784-point k-mesh for the density of states, spin-polarised): 40 s on 16 vCPUs (AMD EPYC).", "r²SCAN+SOC single point with density of states (18 atoms, 98 k-points, 784-point k-mesh for the density of states): 3.0 min on 16 vCPUs (AMD EPYC).", "Together these used 6.8 vCPU-hours."]}}